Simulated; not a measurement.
{"series": "NiF2* → NiF* + F*, on the clean faces of conductors", "what_changes": "the face", "about": "These values are gathered from the members' own records, and the series may have further members that aren't given here. A pair of members is compared in the methods that have both. The methods disagree on it if two put it in opposite orders, each by more than any stated margin, and it's otherwise too close to tell if one is within that margin. Signs are counted likewise. A percentage is null where the mean size is within the margin. Agreement between methods doesn't show that they're right.", "quantities": [{"quantity": "the reaction's energy, in eV", "methods_and_checks": ["Plane-wave PAW DFT. rev-vdW-DF2 made the structures and vibrations, from starts that learned potentials proposed, and r²SCAN+rVV10, optB88-vdW and RPBE are single points on those structures. optB88-vdW is close kin to rev-vdW-DF2, so their agreement shows little, and RPBE has no dispersion, so it binds large fragments too weakly. A star marks what is adsorbed. Each fragment is alone in its cell on a clean face, where a film that grows is crowded and rough. Energies are electronic, with no zero-point energy unless they say so. Against 9 binding energies of H, O and small molecules on Ru, Rh and Ir, derived from measurements, the mean absolute error was 0.33 eV (29% of the mean size) in rev-vdW-DF2, 0.49 (43%) in r²SCAN+rVV10, 0.33 (29%) in optB88-vdW and 0.29 (25%) in RPBE. In rev-vdW-DF2, all of them were too strong. RPBE's error is mostly that of NH₃ and two alkanes, which it binds too weakly or not at all. In rev-vdW-DF2, 7 differences between them of over 0.2 eV (0.61 on average) were 25% off, and 100% had the right sign. So rev-vdW-DF2 missed our pass mark (0.2 eV and 25%, with differences under 50% off and 85% right in sign). Trends between faces are barely tested. No measured case had a halogen, a precursor or a large ligand, or was on Mo or a compound. In all 26 whole reactions that were checked against tabulated enthalpies (of metal halides, carbonyls and RuO₄), all four methods put the way from the gaseous precursor to the film too far uphill, by a mean 1.6 to 1.9 eV a molecule (47% to 57% of the mean size). Their spread doesn't show this error, and how it's shared among the steps is unknown."], "members": [{"member": "NiSi(010)", "rev-vdW-DF2": -1.56, "r²SCAN+rVV10": -1.71, "optB88-vdW": -1.49, "RPBE": -1.53}, {"member": "NiSi(111)", "rev-vdW-DF2": -1.18, "r²SCAN+rVV10": -1.19, "optB88-vdW": -1.19, "RPBE": -1.27}, {"member": "δ-Ni₂Si(100)", "note": "NiF2* has a pose 0.28 eV lower in rev-vdW-DF2 that counts as broken, though its Ni–F distance is only 2.42 Å, so its energy depends on where a bond is taken to end.", "rev-vdW-DF2": -0.61, "r²SCAN+rVV10": -0.54, "optB88-vdW": -0.64, "RPBE": -0.65}], "agreement": {"margin": 0.05, "all methods but RPBE": {"on_each_member's_sign": {"agree": 3, "disagree": 0}, "on_each_pair's_order": {"agree": 3, "disagree": 0}}, "all methods": {"on_each_member's_sign": {"agree": 3, "disagree": 0}, "on_each_pair's_order": {"agree": 3, "disagree": 0}}, "r²SCAN+rVV10 against rev-vdW-DF2": {"on_each_member's_sign": {"agree": 3, "disagree": 0}, "on_each_pair's_order": {"agree": 3, "disagree": 0}, "mean_difference": -0.03, "mean_absolute_difference_as_percent_of_the_mean_size": 6.9, "mean_absolute_difference_in_changes_between_members_as_percent_of_their_mean_size": 23.2}, "optB88-vdW against rev-vdW-DF2": {"on_each_member's_sign": {"agree": 3, "disagree": 0}, "on_each_pair's_order": {"agree": 3, "disagree": 0}, "mean_absolute_difference_as_percent_of_the_mean_size": 3.3, "mean_absolute_difference_in_changes_between_members_as_percent_of_their_mean_size": 10.5}, "RPBE against rev-vdW-DF2": {"on_each_member's_sign": {"agree": 3, "disagree": 0}, "on_each_pair's_order": {"agree": 3, "disagree": 0}, "mean_difference": -0.0333, "mean_absolute_difference_as_percent_of_the_mean_size": 4.8, "mean_absolute_difference_in_changes_between_members_as_percent_of_their_mean_size": 12.6}}}, {"quantity": "the barrier, as the rise from the reactants to the highest of them, the top and the products, in eV", "methods_and_checks": ["Plane-wave PAW DFT. rev-vdW-DF2 made the structures and vibrations, from starts that learned potentials proposed, and r²SCAN+rVV10, optB88-vdW and RPBE are single points on those structures. optB88-vdW is close kin to rev-vdW-DF2, so their agreement shows little, and RPBE has no dispersion, so it binds large fragments too weakly. A star marks what is adsorbed. Each fragment is alone in its cell on a clean face, where a film that grows is crowded and rough. Energies are electronic, with no zero-point energy unless they say so. Against 15 barriers of small molecules on Ru, Rh, Ir and NiAl, derived from measurements (three are those of functionals that match molecular beams, one of them RPBE), the mean absolute error was 0.41 eV (46% of the mean size) in rev-vdW-DF2, 0.50 (55%) in r²SCAN+rVV10, 0.35 (39%) in optB88-vdW and 0.16 (18%) in RPBE. On average rev-vdW-DF2 put the 7 from the gas 0.56 eV (77%) too low, the 5 splittings on the surface 0.29 eV (31%) too low and the 3 recombinations 0.28 eV (22%) too high. In rev-vdW-DF2, 29 differences between them of over 0.2 eV (0.87 on average) were 58% off, and 86% had the right sign. So rev-vdW-DF2 missed our pass mark (0.2 eV and 25%, with differences under 50% off and 85% right in sign). RPBE met it. Trends between faces are barely tested. No measured case had a halogen, a precursor or a large ligand, or was on Mo or a silicide. In all 26 whole reactions that were checked against tabulated enthalpies (of metal halides, carbonyls and RuO₄), all four methods put the way from the gaseous precursor to the film too far uphill, by a mean 1.6 to 1.9 eV a molecule (47% to 57% of the mean size). Their spread doesn't show this error, and how it's shared among the steps is unknown."], "members": [{"member": "NiSi(010)", "rev-vdW-DF2": 0.08, "r²SCAN+rVV10": 0.1, "optB88-vdW": 0.1, "RPBE": 0.08}, {"member": "NiSi(111)", "note": "On a rigid slab the saddle has no imaginary mode, so its lowest one is left out of the rates. The top moves an atom of the slab by 0.8 Å, so it doesn't simply lie on the face as that was cut. ", "rev-vdW-DF2": 0.13, "r²SCAN+rVV10": 0.2, "optB88-vdW": 0.07, "RPBE": 0.06}, {"member": "δ-Ni₂Si(100)", "note": "On the lowest proposed path DFT found no saddle, and its start relaxed straight to the products. NiF2* has a pose 0.28 eV lower in rev-vdW-DF2 that counts as broken, though its Ni–F distance is only 2.42 Å, so its energy depends on where a bond is taken to end. The top has a moment in r²SCAN+rVV10 that differs from rev-vdW-DF2's by over 2 μB, so that energy may include the slab's own magnetism.", "r²SCAN+rVV10": 0.0, "optB88-vdW": 0.0}]}]}